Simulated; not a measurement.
{"formula": "SrGa2(P2O7)2", "space_group": "P-1", "property": "refractive index and optical absorption", "method": {"name": "r²SCAN by independent particles, moved to HSE06's gap, without excitons, local fields, phonons or spin–orbit coupling", "program": "dft", "known_error": "In our tests on 54 crystals with direct gaps over 1.2 eV, it missed the refractive index measured below the gap by 3% on average, while Abbe numbers were about a quarter too high, and absorption near the edge was often only half the measured."}, "notes": ["The onsets share the error of HSE06's gap. In our tests on 19 crystals other than halides to which it gave over 6 eV, HSE06 missed the measured gap, mostly an edge of absorption, by 0.65 eV on average, and was usually too narrow.", "The remaining notes are on the crystal's structure and ground state.", "The gap in r²SCAN is typically 20 to 30% too narrow, by our tests."], "structure": {"cell": {"a": 4.741, "b": 7.08, "c": 7.732, "alpha": 90.03, "beta": 87.32, "gamma": 73.15}, "sites": [["Sr", "1a", 0, 0, 0], ["Ga", "1b", 0, 0, 0.5], ["Ga", "1e", 0.5, 0.5, 0], ["P", "2i", 0.0362, 0.3766, 0.2434], ["P", "2i", 0.384, 0.2342, 0.6961], ["O", "2i", 0.0961, 0.1836, 0.3372], ["O", "2i", 0.117, 0.6453, 0.9235], ["O", "2i", 0.1777, 0.103, 0.7008], ["O", "2i", 0.1912, 0.4525, 0.6455], ["O", "2i", 0.317, 0.4319, 0.2072], ["O", "2i", 0.3748, 0.8154, 0.4429], ["O", "2i", 0.4896, 0.2433, 0.8809]], "relaxed_in": "r²SCAN", "starting_structure": "a guess, made by putting other elements into another crystal's structure, and relaxing or resizing it with learned potentials"}, "values": {"refractive_index_at_long_wavelengths": 1.64, "electronic_permittivity": 2.7, "refractive_index_at_589_nm": 1.66, "refractive_index_at_589_nm_by_polarisation": {"at 26° from a": 1.65, "at 37° from c": 1.66, "at 36° from b": 1.66}, "birefringence_at_long_wavelengths": 0.013, "birefringence_at_589_nm": 0.014, "abbe_number": 81, "onset_of_direct_absorption_at_1_per_μm_eV": 7.47, "onset_above_band_gap_eV": 0.75, "onset_of_direct_absorption_at_10_per_μm_eV": 8.31, "direct_absorption_at_589_nm_per_μm": 0, "efficiency_of_an_ideal_solar_cell_0.5_μm_thick_by_direct_absorption_percent": 0.0}, "ground_state": {"method": "r²SCAN", "program": "dft", "energy_above_hull_meV_per_atom": 0, "magnetic_order": "none"}, "notes_on_the_results": {"notes": ["Every transition is moved up by 1.20 eV, which makes the least direct gap 6.79 eV, as in HSE06. The band gap in HSE06 is 6.72 eV, and without phonons nothing is absorbed between the two.", "The transition across r²SCAN's least direct gap, at Γ, is forbidden or nearly so: its Kane energy 2|p|²/m is under 0.01 eV. The first transition at that point whose mean Kane energy is 1 eV or more lies 1.03 eV higher.", "Direct absorption that is under 1 per μm, but can still matter in a thick piece, begins at the least direct gap of 6.79 eV.", "Some polarisation reaches 1 per μm at 7.21 eV, and at 7.98 eV all of them do, a spread of 0.77 eV. The first polarisation lies at 38° from b and the last at 55° from b, 84° apart.", "Up to 14 eV, the mean ε₂, smoothed, has a peak of 3.6 at 11.9 eV."]}, "run_times": {"this_property": ["HSE06 single point with band energies (21 atoms, 24 k-points, bands at 4 k-points): 23 s on 16 vCPUs (AMD EPYC).", "r²SCAN single point with independent-particle optics, 2 runs (21 atoms, 72 k-points): 14 s (1 k-point for the optics, 46 empty bands) and 2.8 min (66 empty bands) on 16 vCPUs (AMD EPYC).", "Together these used 54 vCPU-minutes."]}}